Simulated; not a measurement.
{"formula": "Nb3GaSi", "space_group": "Cmmm", "property": "optical response and colour of a metal", "method": {"name": "r²SCAN", "program": "dft", "known_error": "In our tests on 21 metals, its reflectance near 633 nm missed the measured one by 4 percentage points in the median, but by 19 to 28 in copper, TiN and AuAl₂, and in an earlier test by 38 in VN."}, "notes": ["The spectrum is that of independent particles, without local fields or spin–orbit coupling. The free electrons' damping isn't calculated, but taken as 0.1 eV. The transitions between bands are smeared by 0.1 eV, and their lifetimes, which would smooth peaks and dips, are left out.", "A reflectance is a flat surface's at normal incidence, and the colour is that of its mirror reflection in daylight. They and ε are means over polarisations. The film is free-standing and has that mean ε, and the sunlight is AM1.5G. The sphere is far smaller than the wavelength, and a value for a range is a mean over photon energy.", "The lowest plasmon is taken as the first energy at which ε₁ rises through zero with an ε₂ under 2, or under 5 if that zero is sharp. The strongest peak of energy loss can lie far higher. Over 8 eV ε₁ often grazes zero, so the plasmon can be many eV wide, and another zero could have counted. Its energy hasn't been tested against measurement."], "structure": {"cell": {"a": 9.596, "b": 9.717, "c": 3.495}, "sites": [["Nb", "4e", 0.25, 0.25, 0], ["Nb", "4h", 0.1668, 0, 0.5], ["Nb", "4j", 0, 0.3179, 0.5], ["Ga", "4g", 0.3731, 0, 0], ["Si", "4i", 0, 0.1248, 0]], "relaxed_in": "r²SCAN", "starting_structure": "a calculated one, made by putting other elements into a structure from the Materials Project or the Crystallography Open Database and relaxing it with the learned potential PET-OMat"}, "values": {"unscreened_plasma_energy_of_free_electrons_eV": 3.04, "least_unscreened_plasma_energy_over_polarisations_eV": 2.88, "polarisation_of_plasmon_and_onset": "none, as they are those of the mean ε", "lowest_plasmon_eV": 19.52, "interband_onset_eV": null, "reflectance_percent": {"450 nm": 49, "550 nm": 49, "633 nm": 52, "650 nm": 52}, "permittivity_at_633_nm": {"ε1": 4.1, "ε2": 21}, "interband_ε2": {"0.5 eV": 64, "0.75 eV": 45, "1 eV": 36, "1.25 eV": 30, "1.5 eV": 25, "2 eV": 21, "3 eV": 20, "5 eV": 11}, "colour_CIELAB": {"L*": 76, "a*": 2, "b*": 1, "C*": 2}, "sunlight_absorbed_by_an_opaque_piece_percent": 45, "daylight_through_a_10_nm_film_percent": 23, "width_of_hyperbolic_range_eV": 0.0, "absorption_of_a_small_sphere_in_water_um2_per_um3": {"400 to 700 nm": 12, "700 to 1350 nm": 4.9}, "mean_interband_ε2_from_800_to_2500_nm": 38}, "ground_state": {"method": "r²SCAN", "program": "dft", "energy_above_hull_meV_per_atom": 2, "magnetic_order": "none"}, "notes_on_the_results": {"notes": ["The free electrons' plasma energy is 3.04 eV (3.1 along a, 3.2 along b and 2.9 along c). The mean ε₁ first rises through zero at 0.90 eV, but with an ε₂ of 40 that is too damped to count as a plasmon. The lowest zero that is sharp, or has little loss, is the plasmon at 19.52 eV.", "The mean ε₂ of the transitions between bands is already over 1 at 0.3 eV, the lowest energy that is looked at, so no onset is given. A clear window, in which it stays under 1 just above the plasmon, is looked for only where the plasmon lies under 5 eV.", "The absorption of a small sphere of it in water has no strong, clear peak between 0.5 and 5 eV, but rises to 48 μm² per μm³ by 5 eV. The sphere's plasmon needs ε₁ near −3.5 and a small ε₂.", "From 3.66 eV to 4.78 eV, ε₁ is negative for one polarisation and positive for another, and that is the widest of several such stretches. But to count as hyperbolic it has to be larger in size than ε₂ in both, and no such range is 0.05 eV wide. Within that stretch it comes nearest at 4.00 eV, where ε is −0.76 + 14i along a, −2.4 + 15i along b and 0.79 + 14i along c."]}, "run_times": {"this_property": ["r²SCAN single point with independent-particle optics (10 atoms, 350 k-points, 175-point k-mesh for the optics, 139 bands, k·p interpolation between the k-points): 94 s on 4 vCPUs (AMD EPYC)."]}}